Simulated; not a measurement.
{"step": "CH2OH* → CH2* + OH*", "face": "Ni(111)", "about": "Part of a network of reactions for the thermal atomic layer deposition of Ni on itself. The slab was cut from the crystal at rev-vdW-DF2's lattice (a = 3.497 Å), and is 6.1 Å thick, with its lowest 50% of atoms held. It's a magnet in rev-vdW-DF2, with up to 0.7 μB on an atom, and the learned potentials that proposed its structures take no spin. In rev-vdW-DF2's tests of this slab with Cl, CO and an adatom, a finer k-mesh than the energies' moved an energy of adsorption by up to 0.01 eV (0.8%), a wider cell (where the site was the same) by 0.007 eV (0.4%), and more held layers by 0.01 eV (0.6%), where the percentages are of those energies' mean size. r²SCAN+rVV10 makes the clean slab a stronger magnet than rev-vdW-DF2 does (0.81 μB an atom against 0.65), and can stand apart on it: counted from CH₄ and H₂, it puts a C atom 0.48 eV higher, against at most 0.13 on the pure metals without spin.", "method": "Plane-wave PAW DFT in our DFT code. rev-vdW-DF2 made the structures and vibrations, from starts that learned potentials proposed, and r²SCAN+rVV10, optB88-vdW and RPBE are single points on those structures. optB88-vdW is close kin to rev-vdW-DF2, so their agreement shows little, and RPBE has no dispersion, so it binds large fragments too weakly. A star marks what is adsorbed. Each fragment is alone in its cell on a clean face, where a film that grows is crowded and rough. Energies are electronic, with no zero-point energy unless they say so. The slab is Ni64, with its lowest 32 atoms held, in a cell of 0.85 nm² by 22.5 Å, with a dipole correction. Its k-mesh is 2×2 shifted for structures and 3×3 shifted for energies, which are extrapolated from a Gaussian smearing of 0.2 eV. Each energy had a search for lower electronic states. rev-vdW-DF2's also tested for a magnet, and the other methods have spin only where it found one. Wavenumbers are with the slab held still, so by the reduced mass the stretch of a bond to one of its atoms is too low, by up to about half where that atom is much the lighter. Reactants and products are each at their lowest found, and apart, from runs that aren't among those timed here. Atoms count as bonded within 1.22 times the sum of their covalent radii plus 0.1 Å, and hollows of different stacking aren't told apart.", "search": "The learned potential PET-MAD began 18 scans and 40 guesses with the bonds half made, and refined the lowest, which it also tried at 24 other places. Another learned potential climbed from 32 copies of the lowest tops. DFT tried 3 of the lowest paths, and a lower one may exist. Moves between sites and conformers are taken to be faster than the step. One calculator jumped between all these structures, which is the likely cause of any warning on its trajectory's energy.", "known_errors": ["Against 15 barriers of small molecules on Ru, Rh, Ir and NiAl, derived from measurements (three are those of functionals that match molecular beams, one of them RPBE), the mean absolute error was 0.41 eV (46% of the mean size) in rev-vdW-DF2, 0.50 (55%) in r²SCAN+rVV10, 0.35 (39%) in optB88-vdW and 0.16 (18%) in RPBE. On average rev-vdW-DF2 put the 7 from the gas 0.56 eV (77%) too low, the 5 splittings on the surface 0.29 eV (31%) too low and the 3 recombinations 0.28 eV (22%) too high. In rev-vdW-DF2, 29 differences between them of over 0.2 eV (0.87 on average) were 58% off, and 86% had the right sign. So rev-vdW-DF2 missed our pass mark (0.2 eV and 25%, with differences under 50% off and 85% right in sign). RPBE met it. Trends between faces are barely tested. No measured case had a halogen, a precursor or a large ligand, or was on Mo or a silicide.", "A random 162 steps were searched again on PET-MAD alone, about three times as hard and from another seed. In rev-vdW-DF2 its top was over 0.1 eV lower (about 14% of a typical barrier) in 24, and that much higher in 11. Only 10 of the lower ones were converged saddles that lead to the products, and those were at most 0.5 eV lower.", "As a test of the program alone, VASP made r²SCAN+rVV10 single points on the same structures for 1099 steps of smaller fragments without spin. Its barriers differed from our DFT code's by a mean 0.004 eV (0.6% of their mean size), and by at most 0.03."], "outcome": "The top is a saddle that was converged on DFT's forces, with a negative curvature along its mode. DFT relaxations from its two sides gave the structures before and after it. Those could stop at 0.05 eV/Å, so either may be a shelf and no true minimum.", "top_above_the_reactants_eV": {"rev-vdW-DF2": 0.63, "r²SCAN+rVV10": 0.69, "optB88-vdW": 0.63, "RPBE": 0.66, "range": "0.06 eV, 9% of their mean size (0.06 eV without RPBE)"}, "reaction_energy_eV": {"rev-vdW-DF2": -0.72, "r²SCAN+rVV10": -0.96, "optB88-vdW": -0.71, "RPBE": -0.55, "range": "0.41 eV, 56% of their mean size (0.25 eV without RPBE)", "signs": "agree"}, "rates": {"about": "By transition-state theory, at kT/h over the highest in free energy of the top and the two sides, with no tunnelling, diffusion or count of equivalent paths. Where two fragments meet, a constant is per site, and is to be multiplied by both coverages. The adsorbate's atoms vibrate harmonically on a rigid slab, with imaginary modes and those under 50 cm⁻¹ raised to that, which understates the entropy of what is loosely bound.", "°C": [200, 300, 400], "forward": {"rev-vdW-DF2_zero_point_change_to_the_top_eV": -0.09, "rev-vdW-DF2_prefactor_over_the_top_at_300_°C_per_s": "7.5e+12", "log10_rate_constant_per_s": {"rev-vdW-DF2": [7.1, 8.2, 8.9], "r²SCAN+rVV10": [6.5, 7.6, 8.5], "optB88-vdW": [7.0, 8.1, 8.9], "RPBE": [6.8, 7.9, 8.7], "range": [0.6, 0.6, 0.4], "range_without_RPBE": [0.6, 0.6, 0.4]}}, "backward": {"rev-vdW-DF2_zero_point_change_to_the_top_eV": 0.02, "rev-vdW-DF2_prefactor_over_the_top_at_300_°C_per_s": "1.4e+13", "log10_rate_constant_per_s": {"rev-vdW-DF2": [-1.4, 1.2, 3.0], "r²SCAN+rVV10": [-4.6, -1.5, 0.7], "optB88-vdW": [-1.3, 1.2, 3.0], "RPBE": [0.1, 2.4, 4.0], "range": [4.7, 3.9, 3.3], "range_without_RPBE": [3.3, 2.7, 2.3]}}}, "in_rev-vdW-DF2": {"apart": {"CH2OH*": "C to 2 Ni; O to 1 Ni", "CH2*": "C to 3 Ni; H to 1 Ni", "OH*": "O to 3 Ni"}, "along_the_path": {"before": {"eV_against_the_top_on_the_structures_mesh": -0.62, "parting_C1–O4_Å": 1.46, "bonded": "C to 2 Ni; O to 1 Ni"}, "top": {"eV_against_the_top_on_the_structures_mesh": 0.0, "parting_C1–O4_Å": 1.95, "bonded": "C to 3 Ni; O to 1 Ni"}, "after": {"eV_against_the_top_on_the_structures_mesh": -0.94, "parting_C1–O4_Å": 2.88, "bonded": "C to 3 Ni; H to 1 Ni; O to 2 Ni"}}, "at_the_top": {"bonds_to_the_slab_Å": {"C1–Ni(s)": [1.96, 1.98, 2.02], "O4–Ni(s)": [1.93]}, "own_bonds_Å": {"C1–H2": 1.13, "C1–H3": 1.1, "O4–H5": 0.98}, "bader_charge_e": -0.52, "bader_charges_e": {"C1": -0.29, "H2": 0.07, "H3": 0.09, "O4": -0.92, "H5": 0.53}, "work_function_eV": {"clean": 5.33, "with_it": 4.86}, "d_band_centre_of_the_bonded_atoms_when_clean_eV": -1.46, "moment_of_the_cell_μB": {"clean": 41.45, "with_it": 40.54}, "largest_move_of_a_slab_atom_Å": 0.16, "wavenumbers_cm-1": "303i 89 206 283 384 408 426 578 740 822 927 1281 2660 2939 3574", "structure_Å": "C1 0.00 0.00 1.44; H2 -0.22 -1.01 1.90; H3 0.57 0.57 2.20; O4 -1.74 0.64 2.04; H5 -1.58 1.53 2.41; Ni(s) -0.08 -1.42 0.06; Ni(s) -1.35 0.78 0.16; Ni(s) 1.16 0.76 0.05"}}, "run_times": ["a search for a fragment's poses with the learned potential PET-MAD (69 atoms): 160 s on 16 vCPUs (Intel Xeon).", "a search for a step's saddles with the learned potential PET-MAD (69 atoms): 854 s on 16 vCPUs (AMD EPYC).", "rev-vdW-DF2 search for a saddle and its ends in our DFT code, with the learned potential PET-MAD choosing the steps (69 atoms): 1,182 s on 16 vCPUs (AMD EPYC).", "rev-vdW-DF2 relaxation of a slab in our DFT code (64 atoms): 78 s on 16 vCPUs (AMD EPYC).", "rev-vdW-DF2 single point on a slab in our DFT code, with a search for lower electronic states, 3 runs (64 to 69 atoms): 145 to 263 s each on 16 vCPUs (AMD EPYC, Intel Xeon).", "r²SCAN+rVV10 single point on a slab in our DFT code, with a search for lower electronic states, 2 runs (64 to 69 atoms): 550 to 771 s each on 16 vCPUs (Intel Xeon).", "optB88-vdW single point on a slab in our DFT code, with a search for lower electronic states, 2 runs (64 to 69 atoms): 152 to 158 s each on 16 vCPUs (AMD EPYC).", "RPBE single point on a slab in our DFT code, with a search for lower electronic states, 2 runs (64 to 69 atoms): 316 to 451 s each on 16 vCPUs (Intel Xeon).", "searches for saddles and their ends with a learned potential, and not DFT (69 atoms): 16 s on one shared H100.", "rev-vdW-DF2 force constants of an adsorbate by finite differences in our DFT code (69 atoms): 859 s on 16 vCPUs (AMD EPYC)."]}